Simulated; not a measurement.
{"formula": "C18H28Br2O2", "space_group": "P-1", "property": "spin–orbit splittings at the band edges", "method": {"name": "r²SCAN with spin–orbit coupling", "program": "dft", "known_error": "In our tests on 11 semiconductors with no atom heavier than tellurium, r²SCAN's split-off energies were typically 5% under the measured ones (in Carrier and Wei, arXiv:cond-mat/0403409), while its gaps are usually too narrow, and its spin splittings have had only one test against measurement (Sakano et al., arXiv:1205.3005)."}, "notes": ["The bands, and so the gap, were made self-consistent with spin–orbit coupling, with no atom moved.", "The crystal has an inversion, which with time reversal keeps every level twofold, so no band's spins are split.", "Coordinates of k are in the reciprocal axes of the conventional cell.", "The remaining notes are on the crystal's structure and ground state.", "In a crystal of molecules, the gap in r²SCAN+rVV10 was typically 35 to 45% narrower than by G₀W₀ in our tests."], "values": {"r²SCAN_gap_without_the_coupling_eV": 3.5, "r²SCAN_gap_with_the_coupling_eV": 3.5, "valence_top_at": "zone-boundary point k = (0, 0.5, 0)", "conduction_bottom_at": "near k = (0.48, 0.04, 0.04)", "valence_spin_splitting_meV": 0, "valence_spin_splitting_coefficient_α_eV_Å": 0, "conduction_spin_splitting_meV": 0, "conduction_spin_splitting_coefficient_α_eV_Å": 0}, "structure": {"cell": {"a": 6.729, "b": 7.939, "c": 9.62, "alpha": 109.57, "beta": 107.35, "gamma": 95.96}, "sites": [["C", "2i", 0.0267, 0.0001, 0.3647], ["C", "2i", 0.0791, 0.5212, 0.2341], ["C", "2i", 0.1034, 0.566, 0.7314], ["C", "2i", 0.1638, 0.097, 0.6451], ["C", "2i", 0.194, 0.099, 0.5082], ["C", "2i", 0.2746, 0.6248, 0.3831], ["C", "2i", 0.3013, 0.6692, 0.8783], ["C", "2i", 0.4515, 0.7173, 0.3488], ["C", "2i", 0.4717, 0.7751, 0.8456], ["H", "2i", 0.0249, 0.6144, 0.176], ["H", "2i", 0.0488, 0.6605, 0.6752], ["H", "2i", 0.1227, 0.4136, 0.1496], ["H", "2i", 0.1452, 0.4598, 0.6446], ["H", "2i", 0.2309, 0.7284, 0.4701], ["H", "2i", 0.255, 0.7642, 0.9693], ["H", "2i", 0.2872, 0.1716, 0.7597], ["H", "2i", 0.3335, 0.5293, 0.4368], ["H", "2i", 0.3662, 0.5716, 0.9277], ["H", "2i", 0.4001, 0.818, 0.2991], ["H", "2i", 0.3853, 0.1545, 0.0491], ["H", "2i", 0.4113, 0.8787, 0.8039], ["H", "2i", 0.4792, 0.3145, 0.2462], ["H", "2i", 0.5027, 0.6159, 0.2652], ["O", "2i", 0.3721, 0.1902, 0.5048], ["Br", "2i", 0.0659, -0.0039, 0.1772]], "relaxed_in": "r²SCAN+rVV10", "starting_structure": "a measured one from the Crystallography Open Database"}, "ground_state": {"method": "r²SCAN+rVV10", "program": "dft", "energy_above_hull_meV_per_atom": 129, "magnetic_order": "none"}, "notes_on_the_results": {"notes": ["Without the coupling, neither edge is a threefold level that lies clear of the other bands, so no split-off energy is given."]}, "run_times": {"this_property": ["r²SCAN single point, 2 runs (50 atoms): 9 s (36 k-points) and 18 s (112 k-points) on 16 vCPUs (AMD EPYC).", "r²SCAN single point with band energies, 3 runs (50 atoms, 36 k-points): from 10 s (bands at 15 k-points) to 17 s (bands at 93 k-points) on 16 vCPUs (AMD EPYC), summing to 43 s.", "r²SCAN+SOC single point with band energies (50 atoms, 36 k-points, with a search for the band edges over many further k-points): 21 s on 16 vCPUs (AMD EPYC).", "Together these used 24 vCPU-minutes."]}}